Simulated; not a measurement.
{"formula": "K5AgBr6", "space_group": "C2/m", "property": "band gap", "method": {"name": "HSE06, without phonons or spin–orbit coupling, but for the values that name the coupling", "program": "dft"}, "notes": ["Coordinates of k are in the reciprocal axes of the conventional cell."], "structure": {"cell": {"a": 7.828, "b": 13.585, "c": 7.814, "beta": 109.52}, "sites": [["K", "2a", 0, 0, 0], ["K", "4g", 0, 0.3293, 0], ["K", "4h", 0, 0.1659, 0.5], ["Ag", "2d", 0, 0.5, 0.5], ["Br", "4i", 0.2712, 0, 0.7344], ["Br", "8j", 0.2355, 0.3435, 0.7372]], "relaxed_in": "r²SCAN+rVV10", "starting_structure": "a calculated one from the Alexandria database"}, "values": {"band_gap_eV": 4.4, "gap_type": "indirect", "valence_top_at": "zone-boundary point k = (0, 0, 0.5)", "conduction_bottom_at": "Γ", "least_direct_gap_eV": 4.48, "least_direct_gap_at": "Γ", "band_gap_with_spin_orbit_eV": 4.38}, "ground_state": {"method": "r²SCAN+rVV10", "program": "dft", "energy_above_hull_meV_per_atom": 27, "band_gap_eV": 3.54, "magnetic_order": "none"}, "notes_on_the_results": {"notes": ["The gap with spin–orbit coupling is HSE06's, less the 0.02 eV that the coupling takes from the gap in r²SCAN on this structure."], "on_the_method": {"known_error": "In our tests on ten ionic halides to which it gave 4 to 6 eV, HSE06 was 1.1 to 2.6 eV narrower than the measured band gap."}}, "run_times": {"this_property": ["HSE06 single point with band energies (12 atoms, 18 k-points, bands at 5 k-points): 25 s on 16 vCPUs (Intel Xeon).", "r²SCAN single point, 2 runs (12 atoms): 8 s (3×3×3 k-mesh) and 34 s (108 k-points) on 4 vCPUs (Intel Xeon).", "r²SCAN single point with band energies, 2 runs (12 atoms, 3×3×3 k-mesh): 4 s (bands at 43 k-points) and 10 s (bands at 80 k-points) on 16 vCPUs.", "r²SCAN+SOC single point with band energies (12 atoms, 3×3×3 k-mesh, with a search for the band edges over many further k-points): 6 s on 16 vCPUs (AMD EPYC).", "Together these used 15 vCPU-minutes.", "Of these, the runs added for a study of the band edges with spin–orbit coupling (methods run: r²SCAN, r²SCAN+SOC) used 8.1 vCPU-minutes.", "A calculation may also rest on runs that weren't added for it."]}}